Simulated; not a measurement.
{"formula": "Co3Ni3Rh2", "space_group": "Pmmn", "property": "magnetic ground state among collinear orders", "method": {"name": "r²SCAN", "program": "dft", "known_error": "On metals of V to Ni other than oxides and halides in our tests, it told rightly whether a magnet has a net moment or is an antiferromagnet in 82 of 96, made strong magnets' net moments 14% too large on average, and gave moments to 13 of 22 that have no magnetic order. Its competing phases and elements may have used any of our builds. Put on one zero, their energies agreed within 0.13 meV per atom in nine of ten, but about one magnetic run in fifty ended in another state."}, "notes": ["The moments are spins alone, and a site's is that within a sphere whose radius is about 0.4 of its atom's shortest bond.", "A label such as Co1 counts that element's sites, in the structure's order.", "Moments that are too large can reverse the polarisation's sign, as they do in iron.", "r²SCAN puts the magnetic metals Cr, Fe and Co too low in energy beside many of their compounds, so one that has been made can seem unstable, most of all where that element is among its competing phases.", "In our tests r²SCAN made most magnetic metals' net moments too large, a few by over half. A weak moment can be several times too large, and even a large one may not be real."], "caution": "Some of these results are doubtful; see the notes after them.", "values": {"magnetic_order": "ferromagnetic", "kind_of_order_is_decided_in_this_method": true, "net_moment_μB_per_formula_unit": 10.1, "magnetisation_T": 1.27, "site_moments_μB": {"Co1": 2.14, "Co2": 2.12, "Ni1": 0.86, "Ni2": 0.89, "Rh": 0.9}, "spin_polarisation_at_fermi_level_percent": -61, "list_of_orders": [{"order": "parallel spins", "energy_meV_per_magnetic_atom": 0}, {"order": "spins opposed in none of the Co1–Ni2 pairs at 2.47 Å, none of the Ni1–Ni2 pairs at 2.48 Å, none of the Co2–Co2 pairs at 2.50 Å and 1/3 of the Co2–Rh pairs at 2.51 Å (0.5 to 0.8 μB on Ni and 0.5 μB on Rh)", "energy_meV_per_magnetic_atom": 119}, {"order": "spins opposed in none of the Co1–Ni2 pairs at 2.47 Å, half of the Ni1–Ni2 pairs at 2.48 Å, half of the Co2–Co2 pairs at 2.50 Å and 1/3 of the Co2–Rh pairs at 2.51 Å (0.5 μB on Ni and 0.3 μB on Rh)", "energy_meV_per_magnetic_atom": 155}]}, "structure": {"origin_choice": 2, "cell": {"a": 4.101, "b": 10.219, "c": 4.424}, "sites": [["Co", "2a", 0.25, 0.25, 0.1716], ["Co", "4e", 0.25, 0.4993, 0.1607], ["Ni", "2b", 0.25, 0.75, 0.1554], ["Ni", "4e", 0.25, 0.1316, 0.6856], ["Rh", "4e", 0.25, 0.6192, 0.6562]], "relaxed_in": "r²SCAN", "starting_structure": "a calculated one from the Alexandria database"}, "ground_state": {"method": "r²SCAN", "program": "dft", "energy_above_hull_meV_per_atom": 2}, "notes_on_the_results": {"notes": ["By their coarse meshes of k-points, the list's energies can be several meV off.", "The polarisation is averaged over about 0.1 eV, and is negative since it favours the minority spin.", "This is the lowest state found from 47 collinear starts. The list's distances and energies, per Co or Ni atom, are from rougher runs with fewer k-points, on the structure relaxed from parallel spins. With the two compared states relaxed and with the full k-points, the best other state lies 116 meV per Co or Ni atom higher. The list leaves out further states, from +160 up.", "The ground state leaves out spin–orbit coupling, which is strong on Rh, and can change or remove the moments, and with them the order and any gap."]}}